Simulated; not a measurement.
{"formula": "LiSr2InGe2", "space_group": "Pnma", "property": "band gap", "method": {"name": "HSE06, without phonons or spin–orbit coupling, but for the values that name the coupling", "program": "dft", "known_error": "In our tests on 27 semiconductors to which it gave under 1 eV, HSE06 missed the measured gap by 0.2 eV on average."}, "notes": ["The change that spin–orbit coupling makes to the gap is from HSE06 made self-consistent with it.", "In our tests on 16 gaps under 4 eV, HSE06 with the coupling was 0.2 eV narrower than measured on average, and it can be 1 eV narrower in an ionic crystal."], "caution": "Some of these results are doubtful; see the notes after them.", "structure": {"cell": {"a": 7.513, "b": 4.618, "c": 17.476}, "sites": [["Li", "4c", 0.0159, 0.25, 0.0669], ["Sr", "4c", 0.1561, 0.25, 0.5606], ["Sr", "4c", 0.4983, 0.25, 0.7218], ["In", "4c", 0.1688, 0.25, 0.3459], ["Ge", "4c", 0.2232, 0.25, 0.9335], ["Ge", "4c", 0.2892, 0.25, 0.1863]], "relaxed_in": "r²SCAN", "starting_structure": "a measured one from the Crystallography Open Database"}, "values": {"band_gap_eV": 0.07, "gap_type": "direct", "valence_top_at": "Γ", "conduction_bottom_at": "Γ", "least_direct_gap_eV": 0.07, "band_gap_with_spin_orbit_eV": 0.0}, "ground_state": {"method": "r²SCAN", "program": "dft", "energy_above_hull_meV_per_atom": 0, "band_gap_eV": 0.0, "magnetic_order": "none"}, "notes_on_the_results": {"notes": ["With the coupling, the bands touch or nearly do, so any gap is under 0.05 eV.", "The real crystal may still have a narrow gap.", "The remaining notes are on the crystal's structure and ground state.", "The ground state's bands, in r²SCAN, touch or overlap only slightly, and that functional can close a real gap."]}, "run_times": {"this_property": ["HSE06 single point with band energies, 7 runs (24 atoms): from 33 s (18 k-points, bands at 5 k-points) to 45 s (24 k-points, bands at 4 k-points) on 32 vCPUs (AMD EPYC), summing to 4.4 min.", "HSE06 single point with band energies, 4 runs (24 atoms, 8 k-points, bands at 5 k-points): 34 to 45 s each on 16 vCPUs, summing to 2.5 min.", "r²SCAN+SOC single point with band energies (24 atoms, 48 k-points, with a search for the band edges over many further k-points): 38 s on 16 vCPUs (AMD EPYC).", "HSE06+SOC single point with band energies (24 atoms, 18 k-points, bands at 1 k-point): 8.0 min on 8 vCPUs (AMD EPYC).", "Together these used 4.3 vCPU-hours."]}}